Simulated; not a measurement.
{"formula": "Mn2TiSn", "space_group": "Fm-3m", "property": "orbital make-up of the electronic states", "method": {"name": "r²SCAN, with Löwdin's projections of the states", "program": "our DFT code", "known_error": "In our tests on 61 crystals, our DFT code and VASP agreed within 0.05 eV on a centre and 1 point on a share nine times in ten, but another choice of orbitals often changes a share by 10 to 60% of itself, and typically moves a centre by 0.1 eV, or by 0.3 for an early metal's d and 0.7 for a metal's p."}, "notes": ["Our DFT code projects the states on free atoms' orbitals, made orthogonal by Löwdin's method, and our own script averages over energy, so counts and shares are approximate.", "A shell's centre is the mean energy of the middle 80% of its filled states, over all its element's atoms, and its marks are the means around their 10% and 90% points. Its count includes its share of the bonds, so a formally empty shell has one too.", "Energies are from the Fermi level, and states are counted down to −12 eV, or −17 for Ti 3d, Sn 5s and Sn 5p. A shell may have gaps between its marks, so its centre is a mean and needn't be a level. Weight in a distant band can pull a mark far out, and the centre too.", "Densities of states are of both spins, and are converged to about 5%, except beside narrow peaks and in dips. Those at the Fermi level are averaged over about 0.1 eV, so beside a steep edge they take in its tail.", "The rest of the states lies in shells that aren't named, such as most elements' outer s, or in no orbital, as between the atoms. Most metals' empty p shells aren't projected on, so their neighbours' counts and shares take in part of that weight.", "These states are calculated without spin–orbit coupling, which would split Sn 5p.", "The remaining notes are on the crystal's structure and ground state.", "r²SCAN can give a metal moments that are too large, or that the real one lacks, and can choose the wrong order.", "r²SCAN's large moments on Mn made several metals' volumes over 5% too large in our tests."], "structure": {"cell": {"a": 6.38}, "sites": [["Mn", "8c", 0.25, 0.25, 0.25], ["Ti", "4a", 0, 0, 0], ["Sn", "4b", 0.5, 0.5, 0.5]], "relaxed_in": "r²SCAN", "starting_structure": "a calculated one from the Alexandria database"}, "values": {"filled_shells": {"Mn 3d": {"electrons_per_atom": 5.8, "centre_eV": -2.51, "lower_mark_eV": -3.9, "upper_mark_eV": -0.7}, "Ti 3d": {"electrons_per_atom": 3.1, "centre_eV": -1.35, "lower_mark_eV": -3.9, "upper_mark_eV": -0.3}, "Sn 5s": {"electrons_per_atom": 1.4, "centre_eV": -8.58, "lower_mark_eV": -9.6, "upper_mark_eV": -5.0}, "Sn 5p": {"electrons_per_atom": 3.5, "centre_eV": -3.58, "lower_mark_eV": -5.5, "upper_mark_eV": -1.0}}, "states_at_the_fermi_level_per_eV_per_atom": 0.64, "mean_states_per_eV_per_atom_in_ranges_from_the_fermi_level": {"−1.5 to 0 eV": 0.95, "−0.3 to 0 eV": 0.71, "0 to 0.3 eV": 0.48, "0 to 1.5 eV": 0.57}, "shares_at_the_fermi_level_percent": {"Mn 3d": 52, "Ti 3d": 22, "Sn 5p": 11, "Sn 5s": 1, "the rest": 15}, "states_at_the_fermi_level_per_eV_per_atom_of_its_element": {"Mn 3d": 0.66, "Ti 3d": 0.55, "Sn 5s": 0.018, "Sn 5p": 0.27}}, "ground_state": {"method": "r²SCAN", "program": "our DFT code", "energy_above_hull_meV_per_atom": 0, "magnetic_order": "ferrimagnetic"}, "notes_on_the_results": {"notes": ["Within 1.5 eV of the Fermi level the density of states, per eV and atom and averaged over about 0.1 eV, is highest (1.26) at −0.85 eV. It stays above half of that from −1.38 to +0.03 eV. Within 1.5 eV of the Fermi level it is lowest (0.22) at +0.65 eV."]}, "run_times": {"this_property": ["Our DFT code, r²SCAN single point with density of states (4 atoms, 10×10×10 k-mesh, 18×18×18 k-mesh for the density of states, spin-polarised): 21 s on 4 vCPUs (AMD EPYC)."]}}